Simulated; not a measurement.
{"material": "amorphous Sn₄₉Ga₄₀In₁₁ oxide", "nominal_atomic_percent": {"Ga": 14.57, "In": 4.01, "O": 63.57, "Sn": 17.85}, "how_its_cells_were_made": "The learned potential PET-MAD-S 1.6 cooled 6 melts of about 98 atoms (starting temperature 3200 to 3800 K) at 69 to 84 K/ps, with its pressure corrected to DFT's, to 45% of their starting temperature, and then to 300 K in a few ps. VASP, in r²SCAN+rVV10 without spin, then relaxed each glass's atoms and volume at 0 K. Springs kept the hot anions from pairing. So fast a quench leaves more disorder than a real glass has, and the composition may really crystallise or unmix.", "cell": "Number 1 of 6. One cell's values scatter about the glass's.", "atoms_in_the_cell": {"Ga": 14, "In": 4, "O": 63, "Sn": 18}, "structure": {"method": "A learned potential's quench, last relaxed in r²SCAN+rVV10 by our DFT code.", "cubic_cell_side_angstrom": 10.722, "positions_angstrom": {"Ga": [[8.12, 7.14, 5.52], [5.21, 9.02, 5.01], [0.93, 0.14, 9.41], [0.5, 7.88, 10.27], [4.54, 2.8, 5.38], [10.64, 5.26, 1.08], [2.85, 5.38, 8.63], [9.76, 8.55, 7.85], [2.99, 5.94, 0.7], [9.05, 9.84, 3.17], [0.8, 2.42, 7.61], [2.71, 2.61, 0.14], [6.52, 6.93, 9.42], [0.09, 6.56, 4.35]], "In": [[5.26, 6.31, 6.41], [6.17, 5.24, 3.65], [5.38, 3.5, 8.75], [5.54, 8.34, 1.87]], "O": [[3.81, 7.85, 5.5], [1.42, 4.12, 8.1], [7.29, 3.1, 7.79], [4.16, 1.99, 9.87], [0.75, 3.69, 1.36], [1.43, 5.18, 4.43], [2.08, 1.08, 8.23], [5.21, 1.63, 4.1], [2.71, 10.45, 5.78], [4.99, 9.62, 3.34], [9.84, 8.03, 0.81], [7.64, 0.32, 10.06], [5.68, 7.74, 7.96], [6.01, 3.94, 5.4], [1.2, 1.4, 0.12], [3.37, 6.82, 9.79], [6.03, 0.94, 1.81], [9.23, 2.99, 10.46], [10.28, 6.06, 2.71], [10.34, 7.0, 8.77], [8.83, 5.5, 0.74], [9.66, 0.01, 1.56], [5.52, 10.2, 6.35], [8.26, 2.51, 5.0], [9.06, 8.05, 3.86], [0.52, 2.08, 3.26], [10.02, 6.69, 5.99], [7.85, 8.38, 9.29], [1.46, 7.83, 4.45], [3.28, 9.2, 7.98], [7.82, 0.17, 4.09], [2.93, 5.06, 2.33], [0.24, 1.67, 6.01], [4.53, 2.17, 7.1], [4.25, 10.23, 0.67], [2.35, 10.63, 3.07], [8.11, 0.45, 7.39], [9.76, 4.0, 7.06], [10.32, 1.45, 8.62], [3.07, 4.37, 10.29], [6.49, 5.17, 9.97], [2.75, 2.57, 4.78], [7.66, 9.0, 1.79], [3.61, 7.39, 1.97], [3.23, 2.37, 1.92], [6.35, 3.7, 2.28], [10.34, 10.43, 4.47], [1.16, 6.31, 0.28], [1.95, 6.56, 7.29], [4.34, 5.5, 4.58], [5.33, 10.48, 8.87], [10.16, 9.64, 9.44], [5.55, 8.1, 10.55], [8.34, 8.69, 6.65], [8.59, 2.61, 2.12], [7.37, 5.95, 6.94], [1.79, 9.23, 10.2], [0.47, 9.32, 7.04], [6.65, 2.56, 10.2], [6.66, 6.55, 2.11], [6.36, 7.57, 4.93], [8.13, 5.46, 4.47], [4.37, 4.95, 7.71]], "Sn": [[3.83, 0.35, 7.41], [8.59, 7.04, 2.16], [2.1, 8.48, 6.4], [7.93, 4.16, 6.16], [1.41, 0.75, 4.57], [0.16, 5.58, 7.42], [2.95, 6.61, 3.76], [8.42, 1.91, 8.94], [3.77, 8.8, 9.88], [4.11, 0.61, 2.62], [7.07, 1.95, 3.3], [8.69, 9.54, 0.12], [7.57, 3.94, 0.66], [6.8, 9.48, 7.77], [10.35, 1.95, 1.37], [9.1, 0.79, 5.66], [5.65, 0.82, 10.59], [1.94, 3.56, 3.18]]}}, "density": {"method": "The volume that VASP's r²SCAN+rVV10 gave after the learned potential's quench.", "known_error": "It was 4% from the measured density (root mean square) in 45 oxide glasses and dense films.", "g_per_cm3": 6.17}, "thermal_conductivity": {"method": "Calculated by the harmonic theory of Allen and Feldman, in r²SCAN+rVV10 without spin, by our plane-wave PAW DFT code. That relaxed the cell's atoms again at its volume, to 0.003 eV/Å, and found its force constants by perturbation theory, at 500 eV and Γ. They were interpolated to 4×4×4 wavevectors, with the long-ranged forces of the Born charges. A mode's diffusivity sums its couplings to the others by the heat flux, and we gave that sum's delta function a Gaussian's standard deviation of 1.1 meV, which is four spacings of the lower half of the modes. The modes have Bose–Einstein statistics, and the structure is frozen at every temperature. Anharmonicity, the long free paths of sound waves, any electrons' heat and a film's interfaces are left out.", "known_error": "It usually reads low, and it failed its check on films. For about 55 bulk oxide glasses at room temperature, it gave a median 0.8 of the measured value, and 0.65 to 1.1 for eight in ten. About a quarter of those were measured as diffusivities, which we multiplied by our own heat capacities. For 19 oxide and nitride films the median was 0.8 too, but that range was 0.5 to 1.6, and it predicted the changes between one laboratory's films no better than assuming none. In–Zn and In–Ga–Zn oxides read 0.45 to 0.75, and no oxide of Hf or Zr could be checked. Other temperatures are nearly unchecked, and the cold values can be much lower still, as Si₃N₄'s was at 100 K.", "cautions": ["Some of these results are doubtful; see the notes after them."], "at_300_k_w_per_m_k": 0.818, "along_x_y_and_z_at_300_k_w_per_m_k": [0.826, 0.837, 0.791], "by_temperature_w_per_m_k": {"100 K": 0.437, "150 K": 0.588, "200 K": 0.692, "250 K": 0.766, "300 K": 0.818, "400 K": 0.882, "500 K": 0.918, "600 K": 0.939}, "notes_on_the_results": {"cautions": ["In this cell, the Bragg reflections are near or over our limit for a glass, so there may be some crystalline order."]}}, "dielectric_response": {"method": "Perturbation theory in r²SCAN+rVV10 by our DFT code, on a shifted 2×2×2 mesh, with the ions' part from the harmonic modes at Γ. One soft mode can dominate that part in a cell.", "known_error": "These weren't themselves checked against measurements. In 356 oxide cells both constants were a median 2% above those of a method in VASP, whose static constant erred by about 25% against measured oxides. That one was 1.6 to 1.8 times too high for five of nine films with much La or Zr, and only 0.4 to 0.6 of the four highest measured constants, those of Nb₂O₅, SrTa₂O₆, LaLuO₃ and a bismuth borate.", "electronic_dielectric_constant": 4.02, "static_dielectric_constant": 12.7, "mean_born_charges_e": {"Ga": 3.07, "In": 3.3, "O": -2.05, "Sn": 4.07}}, "run_times": ["r²SCAN+rVV10 relaxation, perturbation theory with a field and Allen–Feldman sums in our DFT code (99 atoms): 562 s on 16 vCPUs (AMD EPYC)."]}